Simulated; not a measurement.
{"formula": "La3AlO6", "space_group": "Cmc2_1", "property": "Bader charges", "method": {"name": "r²SCAN, with Bader's analysis of the density", "program": "our DFT code", "known_error": "In our tests on over 100 crystals, our DFT code's and VASP's mean charges of an element differed by 0.01 e in the median, and by about 0.3 e at most, in perchlorates, where our DFT code's match a calculation with all the electrons."}, "notes": ["Sites are numbered by element in the order of the structure's list, and are given only where an element's atoms differ by 0.05 e or more.", "A Bader charge is not an oxidation state: in a salt it's usually smaller, and in an alloy it also counts how the atoms share the space.", "Our own script averages the atoms' charges, and gives any maximum of the density on a bond between two like atoms of a non-metal or metalloid to those atoms.", "The remaining notes are on the crystal's structure and ground state.", "The gap in r²SCAN is typically 20 to 30% too narrow, by our tests."], "values": {"mean_charges_e": {"La": 2.14, "Al": 2.54, "O": -1.49}, "charges_of_unlike_sites_e": {"O1": -1.57, "O2": -1.56, "O3": -1.55, "O4": -1.36}, "mean_basin_volumes_Å3": {"La": 18.7, "Al": 3.7, "O": 15.9}}, "structure": {"cell": {"a": 9.367, "b": 11.782, "c": 5.637}, "sites": [["La", "4a", 0, 0.1062, 0], ["La", "8b", 0.1929, 0.3924, 0.0357], ["Al", "4a", 0, 0.307, 0.5763], ["O", "4a", 0, 0.2875, 0.2642], ["O", "4a", 0, 0.4487, 0.6876], ["O", "8b", 0.147, 0.2418, 0.726], ["O", "8b", 0.159, 0.0107, 0.2715]], "relaxed_in": "r²SCAN", "starting_structure": "a calculated one from the Materials Project"}, "ground_state": {"method": "r²SCAN", "program": "our DFT code", "energy_above_hull_meV_per_atom": 23, "magnetic_order": "none"}, "run_times": {"this_property": ["Our DFT code, r²SCAN single point with Bader charges (20 atoms, 120 k-points): 33 s on 4 vCPUs (AMD EPYC)."]}}